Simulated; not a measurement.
{"series": "Core levels of the products of the adsorption of compounds of Hf on hydroxylated monoclinic HfO₂(001), with 7.6 bridging OH per nm²", "what_changes": "the ligands", "about": "These values are gathered from the members' own records, and the series may have further members that aren't given here. A pair of members is compared in the methods that have both. The methods disagree on it if two put it in opposite orders, each by more than any stated margin, and it's otherwise too close to tell if one is within that margin. Signs are counted likewise. A percentage is null where the mean size is within the margin. Agreement between methods doesn't show that they're right.", "quantities": [{"quantity": "Hf 4f7/2 binding energy from the clean face's vacuum level, in eV", "methods_and_checks": ["Plane-wave PAW DFT in VASP 6.6.1, as the difference of total energies with and without a core hole, corrected on a surface for the hole's periodic images. Each functional takes the same structure, which r²SCAN+rVV10 in our DFT code relaxed, mostly from a learned potential's proposal. Each element's binding energies are tied to one measured line, so the functionals' agreement on their size shows little, and it's their changes between members that test them. The runs have a frozen core, and on our test molecules r²SCAN's 2p shifts of Al, Si, P and S were on average 6 to 7% larger than all-electron PySCF's, by up to 0.6 eV, and some metals' were off by as large a share or more. A small shift whose initial- and final-state parts nearly cancel can be off by a larger one. A member with unlike atoms of an element gives the sort that its note names. Unless the quantity names an element, that atom can be of another element from one member to the next, as the one that binds comes first. Outside metals each face has its own zero, its vacuum level, so a change of binding energy between faces includes that of their potentials, and spectra wouldn't show it as it stands. Members can differ in their site and coverage, and their own records have the known errors."], "members": [{"member": "Hf(NMe2)4", "note": "4f7/2 of Hf in C8H25HfN4, bonded to 4 N, and to 2 O of the surface; its sort is unchecked against measurements", "r²SCAN": 21.1, "HSE06": 21.13, "PBEsol": 20.72}, {"member": "HfCp(NMe2)3", "note": "4f7/2 of Hf in C11H24HfN3, bonded to 3 N and 5 C, and to O of the surface; its sort is unchecked against measurements", "r²SCAN": 21.8, "HSE06": 21.82, "PBEsol": 21.42}], "agreement": {"margin": 0.1, "all methods": {"on_each_member's_sign": {"agree": 2, "disagree": 0}, "on_each_pair's_order": {"agree": 1, "disagree": 0}}, "HSE06 against r²SCAN": {"on_each_member's_sign": {"agree": 2, "disagree": 0}, "on_each_pair's_order": {"agree": 1, "disagree": 0}, "mean_difference": 0.025, "mean_absolute_difference_as_percent_of_the_mean_size": 0.1, "mean_absolute_difference_in_changes_between_members_as_percent_of_their_mean_size": 1.4}, "PBEsol against r²SCAN": {"on_each_member's_sign": {"agree": 2, "disagree": 0}, "on_each_pair's_order": {"agree": 1, "disagree": 0}, "mean_difference": -0.38, "mean_absolute_difference_as_percent_of_the_mean_size": 1.8, "mean_absolute_difference_in_changes_between_members_as_percent_of_their_mean_size": 0.0}}}, {"quantity": "shift of the named atom's line from the free molecule's, in eV", "methods_and_checks": ["Plane-wave PAW DFT in VASP 6.6.1, as the difference of total energies with and without a core hole, corrected on a surface for the hole's periodic images. Each functional takes the same structure, which r²SCAN+rVV10 in our DFT code relaxed, mostly from a learned potential's proposal. Each element's binding energies are tied to one measured line, so the functionals' agreement on their size shows little, and it's their changes between members that test them. The runs have a frozen core, and on our test molecules r²SCAN's 2p shifts of Al, Si, P and S were on average 6 to 7% larger than all-electron PySCF's, by up to 0.6 eV, and some metals' were off by as large a share or more. A small shift whose initial- and final-state parts nearly cancel can be off by a larger one. A member with unlike atoms of an element gives the sort that its note names. Unless the quantity names an element, that atom can be of another element from one member to the next, as the one that binds comes first. Outside metals each face has its own zero, its vacuum level, so a change of binding energy between faces includes that of their potentials, and spectra wouldn't show it as it stands. Members can differ in their site and coverage, and their own records have the known errors."], "members": [{"member": "Hf(NMe2)4", "note": "4f7/2 of Hf in C8H25HfN4, bonded to 4 N, and to 2 O of the surface; counted from free Hf(NMe2)4's Hf bonded to 4 N; its sort is unchecked against measurements", "r²SCAN": 0.9, "HSE06": 0.94, "PBEsol": 0.8}, {"member": "HfCp(NMe2)3", "note": "4f7/2 of Hf in C11H24HfN3, bonded to 3 N and 5 C, and to O of the surface; counted from free HfCp(NMe2)3's Hf bonded to 3 N and 5 C; its sort is unchecked against measurements", "r²SCAN": 1.35, "HSE06": 1.44, "PBEsol": 1.25}], "agreement": {"margin": 0.1, "all methods": {"on_each_member's_sign": {"agree": 2, "disagree": 0}, "on_each_pair's_order": {"agree": 1, "disagree": 0}}, "HSE06 against r²SCAN": {"on_each_member's_sign": {"agree": 2, "disagree": 0}, "on_each_pair's_order": {"agree": 1, "disagree": 0}, "mean_difference": 0.065, "mean_absolute_difference_as_percent_of_the_mean_size": 5.8, "mean_absolute_difference_in_changes_between_members_as_percent_of_their_mean_size": 11.1}, "PBEsol against r²SCAN": {"on_each_member's_sign": {"agree": 2, "disagree": 0}, "on_each_pair's_order": {"agree": 1, "disagree": 0}, "mean_difference": -0.1, "mean_absolute_difference_as_percent_of_the_mean_size": 8.9, "mean_absolute_difference_in_changes_between_members_as_percent_of_their_mean_size": 0.0}}}, {"quantity": "N 1s binding energy from the clean face's vacuum level, in eV", "methods_and_checks": ["Plane-wave PAW DFT in VASP 6.6.1, as the difference of total energies with and without a core hole, corrected on a surface for the hole's periodic images. Each functional takes the same structure, which r²SCAN+rVV10 in our DFT code relaxed, mostly from a learned potential's proposal. Each element's binding energies are tied to one measured line, so the functionals' agreement on their size shows little, and it's their changes between members that test them. The runs have a frozen core, and on our test molecules r²SCAN's 2p shifts of Al, Si, P and S were on average 6 to 7% larger than all-electron PySCF's, by up to 0.6 eV, and some metals' were off by as large a share or more. A small shift whose initial- and final-state parts nearly cancel can be off by a larger one. A member with unlike atoms of an element gives the sort that its note names. Unless the quantity names an element, that atom can be of another element from one member to the next, as the one that binds comes first. Outside metals each face has its own zero, its vacuum level, so a change of binding energy between faces includes that of their potentials, and spectra wouldn't show it as it stands. Members can differ in their site and coverage, and their own records have the known errors."], "members": [{"member": "Hf(NMe2)4", "note": "1s of N in C8H25HfN4, bonded to 2 C and Hf, and to Hf of the surface; its sort is unchecked against measurements", "r²SCAN": 402.88, "HSE06": 402.99, "PBEsol": 403.01}, {"member": "HfCp(NMe2)3", "note": "1s of N in C11H24HfN3, bonded to 2 C and Hf, and to Hf of the surface; its sort is unchecked against measurements", "r²SCAN": 403.35, "HSE06": 403.46, "PBEsol": 403.47}], "agreement": {"margin": 0.1, "all methods": {"on_each_member's_sign": {"agree": 2, "disagree": 0}, "on_each_pair's_order": {"agree": 1, "disagree": 0}}, "HSE06 against r²SCAN": {"on_each_member's_sign": {"agree": 2, "disagree": 0}, "on_each_pair's_order": {"agree": 1, "disagree": 0}, "mean_difference": 0.11, "mean_absolute_difference_as_percent_of_the_mean_size": 0.0, "mean_absolute_difference_in_changes_between_members_as_percent_of_their_mean_size": 0.0}, "PBEsol against r²SCAN": {"on_each_member's_sign": {"agree": 2, "disagree": 0}, "on_each_pair's_order": {"agree": 1, "disagree": 0}, "mean_difference": 0.125, "mean_absolute_difference_as_percent_of_the_mean_size": 0.0, "mean_absolute_difference_in_changes_between_members_as_percent_of_their_mean_size": 2.1}}}, {"quantity": "C 1s binding energy from the clean face's vacuum level, in eV", "methods_and_checks": ["Plane-wave PAW DFT in VASP 6.6.1, as the difference of total energies with and without a core hole, corrected on a surface for the hole's periodic images. Each functional takes the same structure, which r²SCAN+rVV10 in our DFT code relaxed, mostly from a learned potential's proposal. Each element's binding energies are tied to one measured line, so the functionals' agreement on their size shows little, and it's their changes between members that test them. The runs have a frozen core, and on our test molecules r²SCAN's 2p shifts of Al, Si, P and S were on average 6 to 7% larger than all-electron PySCF's, by up to 0.6 eV, and some metals' were off by as large a share or more. A small shift whose initial- and final-state parts nearly cancel can be off by a larger one. A member with unlike atoms of an element gives the sort that its note names. Unless the quantity names an element, that atom can be of another element from one member to the next, as the one that binds comes first. Outside metals each face has its own zero, its vacuum level, so a change of binding energy between faces includes that of their potentials, and spectra wouldn't show it as it stands. Members can differ in their site and coverage, and their own records have the known errors."], "members": [{"member": "Hf(NMe2)4", "note": "1s of C in C8H25HfN4, bonded to 3 H and N; the mean of 2 at 290.01 and 6 at 291.04 in r²SCAN; its sort is unchecked against measurements", "r²SCAN": 290.78, "HSE06": 290.83, "PBEsol": 290.71}, {"member": "HfCp(NMe2)3", "note": "1s of C in C11H24HfN3, bonded to 3 H and N; the mean of 2 at 290.37 and 4 at 291.00 in r²SCAN; its sort is unchecked against measurements", "r²SCAN": 290.79, "HSE06": 290.86, "PBEsol": 290.69}], "agreement": {"margin": 0.1, "all methods": {"on_each_member's_sign": {"agree": 2, "disagree": 0}, "on_each_pair's_order": {"agree": 0, "disagree": 0, "too_close_to_tell": 1}}, "HSE06 against r²SCAN": {"on_each_member's_sign": {"agree": 2, "disagree": 0}, "on_each_pair's_order": {"agree": 0, "disagree": 0, "too_close_to_tell": 1}, "mean_difference": 0.06, "mean_absolute_difference_as_percent_of_the_mean_size": 0.0, "mean_absolute_difference_in_changes_between_members_as_percent_of_their_mean_size": null}, "PBEsol against r²SCAN": {"on_each_member's_sign": {"agree": 2, "disagree": 0}, "on_each_pair's_order": {"agree": 0, "disagree": 0, "too_close_to_tell": 1}, "mean_difference": -0.085, "mean_absolute_difference_as_percent_of_the_mean_size": 0.0, "mean_absolute_difference_in_changes_between_members_as_percent_of_their_mean_size": null}}}, {"quantity": "shift from the substrate's own line, of a surface atom that the species has changed, in eV", "methods_and_checks": ["Plane-wave PAW DFT in VASP 6.6.1, as the difference of total energies with and without a core hole, corrected on a surface for the hole's periodic images. Each functional takes the same structure, which r²SCAN+rVV10 in our DFT code relaxed, mostly from a learned potential's proposal. Each element's binding energies are tied to one measured line, so the functionals' agreement on their size shows little, and it's their changes between members that test them. The runs have a frozen core, and on our test molecules r²SCAN's 2p shifts of Al, Si, P and S were on average 6 to 7% larger than all-electron PySCF's, by up to 0.6 eV, and some metals' were off by as large a share or more. A small shift whose initial- and final-state parts nearly cancel can be off by a larger one. A member with unlike atoms of an element gives the sort that its note names. Unless the quantity names an element, that atom can be of another element from one member to the next, as the one that binds comes first. Outside metals each face has its own zero, its vacuum level, so a change of binding energy between faces includes that of their potentials, and spectra wouldn't show it as it stands. Members can differ in their site and coverage, and their own records have the known errors."], "members": [{"member": "Hf(NMe2)4", "note": "4f7/2 of surface Hf bonded to 6 O, and to N of the species; its sort is unchecked against measurements", "r²SCAN": 0.05, "HSE06": 0.08, "PBEsol": 0.03}, {"member": "HfCp(NMe2)3", "note": "4f7/2 of surface Hf bonded to 6 O, and to N of the species; its sort is unchecked against measurements", "r²SCAN": 0.2, "HSE06": 0.22, "PBEsol": 0.17}], "agreement": {"margin": 0.1, "all methods": {"on_each_member's_sign": {"agree": 1, "disagree": 0, "too_close_to_tell": 1}, "on_each_pair's_order": {"agree": 1, "disagree": 0}}, "HSE06 against r²SCAN": {"on_each_member's_sign": {"agree": 1, "disagree": 0, "too_close_to_tell": 1}, "on_each_pair's_order": {"agree": 1, "disagree": 0}, "mean_difference": 0.025, "mean_absolute_difference_as_percent_of_the_mean_size": 20.0, "mean_absolute_difference_in_changes_between_members_as_percent_of_their_mean_size": 6.7}, "PBEsol against r²SCAN": {"on_each_member's_sign": {"agree": 1, "disagree": 0, "too_close_to_tell": 1}, "on_each_pair's_order": {"agree": 1, "disagree": 0}, "mean_difference": -0.025, "mean_absolute_difference_as_percent_of_the_mean_size": 20.0, "mean_absolute_difference_in_changes_between_members_as_percent_of_their_mean_size": 6.7}}}]}